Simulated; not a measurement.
{"fragment": "NH2NH", "formula": "H3N2", "covered_by": "acac*, 3 in the cell, or 1.6 a nm²", "abbreviations": {"acac": "acetylacetonate, C5H7O2"}, "face": "Ir(211)", "about": "Part of a network of reactions for the thermal atomic layer deposition of Ir on itself. The slab was cut from the crystal at rev-vdW-DF2's lattice (a = 3.859 Å), and is 8.5 Å thick, with its lowest 50% of atoms held. It has (111) terraces three atoms wide, between (100) steps. In rev-vdW-DF2's tests of this slab with Cl, CO and an adatom, a finer k-mesh than the energies' moved an energy of adsorption by up to 0.008 eV (0.4%), a wider cell (where the site was the same) by 0.009 eV (0.5%), and more held layers by 0.02 eV (1.2%), where the percentages are of those energies' mean size.", "method": "Plane-wave PAW DFT in our DFT code. rev-vdW-DF2 made the structures and vibrations, from starts that learned potentials proposed, and r²SCAN+rVV10, optB88-vdW and RPBE are single points on those structures. optB88-vdW is close kin to rev-vdW-DF2, so their agreement shows little. RPBE has no dispersion, so it binds large fragments too weakly, to the slab and to each other. A star marks what is adsorbed. Energies are electronic, with no zero-point energy unless they say so. PET-MAD ran with D3 dispersion. The slab is Ir120, with its lowest 60 atoms held, in a cell of 1.82 nm² by 27.5 Å, with a dipole correction. Its k-mesh is 2×2 shifted for structures and 2×2 shifted for energies, which are extrapolated from a Gaussian smearing of 0.2 eV. Each energy had a search for lower electronic states. rev-vdW-DF2's also tested for a magnet, and the other methods have spin only where it found one. In a bond or a structure the slab's atoms are marked (s) and the layer's (l), and z is from the slab's highest atom under the layer alone. Atoms count as bonded within 1.22 times the sum of their covalent radii plus 0.1 Å, and hollows of different stacking aren't told apart. Wavenumbers are with the slab held still, so by the reduced mass the stretch of a bond to one of its atoms is too low, by up to about half where that atom is much the lighter. The layer is held still too, so the stretch of a heavy atom's bond to one of its light atoms can be several times too low. The layer's copies are spectators, and whatever the equation names is added to them. Every structure has that same count, which stay whole on the slab but are arranged anew, and its energy is taken against the layer alone, as its own search arranged it, which needn't be the lowest way. What is added can squeeze the spectators into the rest of a small cell, which can cost more than on a wide face at this coverage. Only a metal atom that is added, bare or in a complex, may bond to spectators, and not if one of its ligands is their like. Any other bond to one counts as another species, and so as another step. Whether such a layer would form, or last at a process's temperature, isn't tested here.", "the_layer_alone_in_rev-vdW-DF2": {"copies_by_their_bonds": {"C to 1 Ir (×2); O to 1 Ir (×2)": 2, "C to 1 Ir (×3); O to 1 Ir (×2)": 1}}, "known_errors": ["Against 9 binding energies of H, O and small molecules on Ru, Rh and Ir, derived from measurements, the mean absolute error was 0.33 eV (29% of the mean size) in rev-vdW-DF2, 0.49 (43%) in r²SCAN+rVV10, 0.33 (29%) in optB88-vdW and 0.29 (25%) in RPBE. In rev-vdW-DF2, all of them were too strong. RPBE's error is mostly that of NH₃ and two alkanes, which it binds too weakly or not at all. In rev-vdW-DF2, 7 differences between them of over 0.2 eV (0.61 on average) were 25% off, and 100% had the right sign. So rev-vdW-DF2 missed our pass mark (0.2 eV and 25%, with differences under 50% off and 85% right in sign). Trends between faces are barely tested. No measured case had a halogen, a precursor or a large ligand, or was on Mo or a compound.", "That check is of clean faces. Among spectators only two values were checked, water's binding among O on Ru and CO's barrier to burning among O on Rh (with 0.44 of a layer, against the measured 0.5), and the mean absolute error was 0.18 eV (20% of the mean size) in rev-vdW-DF2, 0.33 (37%) in r²SCAN+rVV10, 0.18 (21%) in optB88-vdW and 0.27 (30%) in RPBE. These are too few for a pass.", "A lower arrangement may exist. A fragment that is no step's reactant has seldom had such a start.", "Of 161 random states and tops on covered faces, a search twice as long from another seed found one lower by over 0.1 eV for 29 (18%), by 1.12 eV at most, and only a higher one for 25. It found one for 1 of the 2 that had none.", "In 14 random cases with no spin in the narrower cells, VASP's r²SCAN+rVV10 gave the saddles' heights over their two ends within 0.008 eV of this program's on average (1.0% of their mean size), and 0.04 eV at worst."], "search": "The learned potential PET-MAD relaxed 66 starts, and then 32 changes to the lowest. Another learned potential relaxed the lowest again. DFT relaxed 4 of the proposed structures.", "reaction": "2 NH3(g) → NH2NH* + 1.5 H2(g)", "its_energy_eV": {"covered": {"rev-vdW-DF2": 0.2, "r²SCAN+rVV10": 0.27, "optB88-vdW": 0.17, "RPBE": 0.79, "range": "0.62 eV, 173% of their mean size (0.10 eV without RPBE)", "signs": "agree"}, "clean": {"rev-vdW-DF2": 0.06, "r²SCAN+rVV10": -0.01, "optB88-vdW": 0.1, "RPBE": 1.05}}, "rise_from_the_clean_face_eV": {"rev-vdW-DF2": 0.14, "r²SCAN+rVV10": 0.27, "optB88-vdW": 0.07, "RPBE": -0.26, "range": "0.53 eV, 286% of their mean size (0.20 eV without RPBE)", "signs": "differ, but only by RPBE's"}, "in_rev-vdW-DF2": {"bonded": "N to 1 Ir (×2)", "bonded_on_the_clean_face": "N to 2 Ir; N to 1 Ir", "bonds_to_the_slab_Å": {"N1–Ir(s)": [1.99], "N3–Ir(s)": [2.12]}, "own_bonds_Å": {"N1–H2": 1.03, "N1–N3": 1.45, "N3–H4": 1.05, "N3–H5": 1.03}, "bader_charge_e": -0.07, "bader_charges_e": {"N1": -0.61, "H2": 0.37, "N3": -0.68, "H4": 0.47, "H5": 0.4}, "work_function_eV": {"the_layer_alone": 4.23, "with_it": 3.97}, "wavenumbers_cm-1": "115 216 223 433 456 624 666 886 1147 1207 1355 1576 3033 3334 3348", "to_the_nearest_spectators_Å": ["H4–O(l) 1.92", "N1–O(l) 3.76", "H2–H(l) 5.47"], "structure_Å": "N1 0.00 0.00 1.69; H2 1.00 -0.19 1.85; N3 -0.20 1.43 1.75; H4 0.70 1.95 1.88; H5 -0.83 1.64 2.53; Ir(s) -0.70 -0.72 -0.03; Ir(s) -1.22 1.93 -0.05; O(l) 2.37 2.80 2.28; O(l) -0.16 -3.74 2.04; H(l) 4.52 -3.81 3.93"}, "notes": ["Some of the clean face's values are from a cell of another width."], "run_times": ["a search for a fragment's layers with the learned potential PET-MAD (260 atoms): 10,130 s on 16 vCPUs (AMD EPYC).", "anneals by molecular dynamics, and relaxations with a learned potential, and not DFT (162 atoms): 131 s on one shared H100.", "relaxations with a learned potential, and not DFT, 2 runs (162 to 167 atoms): 2 to 3 s each on one shared H100.", "rev-vdW-DF2 relaxation of a slab in our DFT code, 9 runs (162 to 167 atoms): 507 to 1,694 s each on 16 vCPUs (AMD EPYC).", "rev-vdW-DF2 single point on a slab in our DFT code, with a search for lower electronic states, 5 runs (162 to 167 atoms): 196 to 1,807 s each on 16 vCPUs (AMD EPYC, Intel Xeon).", "a search for a fragment's poses with the learned potential PET-MAD (125 atoms): 336 s on 16 vCPUs (Intel Xeon).", "a search for a fragment's poses among spectators with the learned potential PET-MAD (167 atoms): 762 s on 16 vCPUs (AMD EPYC).", "r²SCAN+rVV10 single point on a slab in our DFT code, with a search for lower electronic states, 2 runs (162 to 167 atoms): 335 to 373 s each on 16 vCPUs (AMD EPYC).", "optB88-vdW single point on a slab in our DFT code, with a search for lower electronic states, 2 runs (162 to 167 atoms): 160 to 173 s each on 16 vCPUs (AMD EPYC).", "RPBE single point on a slab in our DFT code, with a search for lower electronic states, 2 runs (162 to 167 atoms): 88 to 156 s each on 16 vCPUs (AMD EPYC, Intel Xeon).", "rev-vdW-DF2 force constants of an adsorbate by finite differences in our DFT code (167 atoms): 1,944 s on 16 vCPUs (Intel Xeon)."]}